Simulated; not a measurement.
{"formula": "CsAgSeBr6", "space_group": "P312", "property": "effective masses", "method": {"name": "r²SCAN+rVV10 without spin–orbit coupling or phonons, as the bare bands' conductivity masses, averaged over each edge's carriers at 300 K", "program": "The DFT code and BoltzTraP2 26.3.1"}, "notes": ["A carrier's mass is the harmonic mean over directions.", "The distance to the next band is the least at one k-point, among the states within 0.1 eV of the edge.", "Coordinates of k are in the reciprocal axes of the conventional cell.", "The remaining notes are on the crystal's structure and ground state.", "r²SCAN+rVV10 puts Cu's and Ag's filled d levels too high, so such a compound's gap is typically 1 to 2 eV too narrow, and can close."], "caution": "Some of these results are doubtful; see the notes after them.", "values": {"electron_mass_mₑ": 6.7, "electron_masses_by_direction_mₑ": {"in the ab plane": 9.3, "along c": 4.3}, "electron_density_of_states_mass_mₑ": 8.7, "effective_density_of_conduction_states_at_300_K_per_cm3": 6.4e+20, "conduction_bottom_at": "near k = (0.33, 0.33, 0.32)", "distance_to_the_next_conduction_band_eV": 0.01, "hole_mass_mₑ": 9.2, "hole_masses_by_direction_mₑ": {"in the ab plane": 6.9, "along c": 29}, "hole_density_of_states_mass_mₑ": 13, "effective_density_of_valence_states_at_300_K_per_cm3": 1.2e+21, "valence_top_at": "near k = (0.33, 0.33, 0.32)", "distance_to_the_next_valence_band_eV": 0.0}, "structure": {"cell": {"a": 7.053, "c": 7.924}, "sites": [["Cs", "1a", 0, 0, 0], ["Ag", "1d", "1/3", "2/3", 0.5], ["Se", "1f", "2/3", "1/3", 0.5], ["Br", "6l", 0.3766, 0.0261, 0.69]], "relaxed_in": "r²SCAN+rVV10", "starting_structure": "a calculated one from the Alexandria database"}, "ground_state": {"method": "r²SCAN+rVV10", "program": "dft", "energy_above_hull_meV_per_atom": 101, "magnetic_order": "none"}, "notes_on_the_results": {"notes": ["The remaining notes are on the crystal's structure and ground state.", "The crystal's relaxation began in space group C2 with 9 atoms in the primitive cell, and ended within 0.03 Å of the higher symmetry of space group P312."], "on_the_method": {"known_error": "We have no test on bands as narrow as its electrons' and holes', whose masses depend strongly on the functional, and whose real carriers often hop as small polarons."}}, "run_times": {"this_property": ["r²SCAN+rVV10 single point with band energies, 5 runs (9 atoms, 32 k-points): from 10 s (bands at 48 k-points) to 57 s (bands at 320 k-points) on 16 vCPUs (Intel Xeon), summing to 2.8 min.", "r²SCAN+rVV10 single point with band energies (9 atoms, 32 k-points, bands at 1 k-point): 13 s on 4 vCPUs (Intel Xeon).", "BoltzTraP2, band interpolation and Boltzmann transport (9 atoms, 5 bands, 485 irreducible k-points): 4 s on 4 vCPUs (AMD EPYC).", "Together these used 45 vCPU-minutes."]}}